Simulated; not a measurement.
{"formula": "TiV12Mo6", "space_group": "P-1", "property": "relaxed structure and formation energy", "method": {"name": "r²SCAN", "program": "dft", "known_error": "On magnetic metals in our tests, it missed measured formation enthalpies by 0.08 eV per atom and volumes by 2% on average. Its competing phases and elements may have used any of our builds. Put on one zero, their energies agreed within 0.13 meV per atom in nine of ten, but about one magnetic run in fifty ended in another state."}, "notes": ["A learned potential took the relaxation's first steps, and DFT finished it. No distortion of lower symmetry was looked for, except any that an order of spins or orbitals brings, so the crystal may be unstable against one.", "The hull is built from a list of measured and predicted phases of these elements, in the same method. Most of those were relaxed by a learned potential and then loosely by DFT, which in a few left the potential's cell as it was.", "In our tests the cohesive energies of 22 transition metals missed by 0.4 eV per atom on average, and a compound carries its elements' errors in proportion.", "The states at the Fermi level are averaged over about 0.1 eV.", "A label such as V1 counts that element's sites, in the structure's order.", "The formation energy is relative to ω-Ti (lower in r²SCAN than its usual form), bcc V and bcc Mo.", "Our list of phases has no other structure of this formula, so none was compared."], "caution": "Some of these results are doubtful; see the notes after them.", "values": {"formation_energy_eV_per_atom": -0.073, "energy_above_hull_meV_per_atom": 26, "cohesive_energy_eV_per_atom": 5.05, "band_gap_eV": 0.0, "states_at_fermi_level_per_eV_per_atom": 1.05, "unenhanced_sommerfeld_coefficient_mJ_per_K2_per_mol_of_atoms": 2.47, "density_g_per_cm3": 7.63, "volume_Å3_per_atom": 14.15, "magnetic_order": "ferromagnetic", "kind_of_order_is_decided_in_this_method": true, "net_moment_μB_per_formula_unit": 0.91, "dimensions_of_bonding": 3, "is_polar": false, "nearest_neighbours_Å": {"V–Mo": 2.56, "V–V": 2.6, "Ti–Mo": 2.64}, "neighbours": {"Ti": "2 Mo at 2.64 Å and 12 V at 2.65 to 3.04 Å", "V1": "5 Mo (2 at 2.60 to 2.61 and 3 at 3.03 to 3.07 Å), 8 V (5 at 2.62 to 2.65 and 3 at 3.01 to 3.10 Å) and 1 Ti at 2.65 Å", "V2": "6 Mo (4 at 2.61 to 2.66 and 2 at 3.05 to 3.06 Å), 7 V at 2.62 to 3.05 Å and 1 Ti at 3.04 Å", "V3": "4 Mo (2 at 2.58 to 2.65 and 2 at 3.04 to 3.05 Å), 9 V at 2.60 to 3.01 Å and 1 Ti at 3.03 Å", "V4": "5 Mo (4 at 2.56 to 2.66 and 1 at 3.12 Å), 8 V at 2.65 to 3.06 Å and 1 Ti at 2.69 Å", "V5": "8 V (3 at 2.60 to 2.66 and 5 at 3.01 to 3.08 Å) and 6 Mo (5 at 2.62 to 2.72 and 1 at 3.08 Å)", "V6": "3 Mo (1 at 2.56, 1 at 3.03 and 1 at 3.11 Å), 9 V at 2.60 to 3.10 Å and 2 Ti at 2.70 and 3.01 Å", "Mo1": "9 V at 2.60 to 3.08 Å and 5 Mo (3 at 2.65 to 2.69 and 2 at 3.06 to 3.08 Å)", "Mo2": "11 V (6 at 2.56 to 2.65 and 5 at 3.04 to 3.12 Å), 1 Ti at 2.64 Å and 2 Mo at 2.66 and 3.09 Å", "Mo3": "9 V (7 at 2.56 to 2.66 and 2 at 3.03 to 3.06 Å) and 5 Mo (1 at 2.65 and 4 at 3.05 to 3.09 Å)"}, "lowest_mixture_of_other_formulas": [{"formula": "V3Mo2", "space_group": "R-3m", "share_of_atoms": 0.779, "formation_energy_eV_per_atom": -0.121, "structure_is_by_analogy": true}, {"formula": "TiV2", "space_group": "I4/mmm", "share_of_atoms": 0.158, "formation_energy_eV_per_atom": -0.016, "structure_is_from": "Alexandria"}, {"formula": "V14Mo", "space_group": "P-1", "share_of_atoms": 0.063, "formation_energy_eV_per_atom": -0.04, "structure_is_from": "our own calculations"}], "energy_above_that_mixture_meV_per_atom": 26}, "structure": {"cell": {"a": 5.078, "b": 6.766, "c": 7.929, "alpha": 84.52, "beta": 86.9, "gamma": 82.73}, "sites": [["Ti", "1a", 0, 0, 0], ["V", "2i", 0.0513, 0.3185, 0.7856], ["V", "2i", 0.1643, 0.9442, 0.3658], ["V", "2i", 0.2581, 0.58, 0.9509], ["V", "2i", 0.3221, 0.897, 0.7341], ["V", "2i", 0.4271, 0.525, 0.3127], ["V", "2i", 0.4853, 0.8349, 0.1008], ["Mo", "2i", 0.1033, 0.6358, 0.581], ["Mo", "2i", 0.2155, 0.2649, 0.1551], ["Mo", "2i", 0.3671, 0.2094, 0.5307]], "relaxed_in": "r²SCAN", "before_relaxation": {"source": "a calculated one from the Alexandria database", "space_group": "P-1", "cell": {"a": 5.103, "b": 6.81, "c": 7.954, "alpha": 84.91, "beta": 86.63, "gamma": 82.56}, "sites": [["Ti", "1a", 0, 0, 0], ["V", "2i", 0.0513, 0.3184, 0.7861], ["V", "2i", 0.1623, 0.9435, 0.3656], ["V", "2i", 0.2591, 0.5799, 0.9506], ["V", "2i", 0.322, 0.8973, 0.7345], ["V", "2i", 0.4263, 0.5246, 0.3121], ["V", "2i", 0.4832, 0.8354, 0.1016], ["Mo", "2i", 0.1053, 0.6352, 0.5811], ["Mo", "2i", 0.2153, 0.2643, 0.1547], ["Mo", "2i", 0.3674, 0.2093, 0.5304]]}}, "notes_on_the_results": {"notes": ["The relaxed crystal is itself among the listed phases, one from Alexandria.", "DFT often gives a metal weak moments that the real one lacks, so this one's may not be real."]}, "run_times": {"relaxation_and_ground_state": ["The learned potential PET-OMat, first guess at the structure, which DFT may not use (19 atoms): 10 s on 4 vCPUs (AMD EPYC).", "r²SCAN single point, 17 runs: from 12 s (19 atoms, 126 k-points, light settings) to 3.2 min (38 atoms, 192 k-points, spin-polarised) on 16 vCPUs, summing to 16 min.", "r²SCAN relaxation, 5 runs: from 87 s (19 atoms, 160 k-points, spin-polarised, 5 steps) to 6.6 min (38 atoms, 192 k-points, spin-polarised, 8 steps) on 16 vCPUs (AMD EPYC), summing to 16 min.", "r²SCAN single point, 7 runs (spin-polarised, light settings): from 8.2 min to 12 min (both of those: 19 atoms, 126 k-points) on 16 vCPUs (AMD EPYC), summing to 69 min.", "r²SCAN relaxation (38 atoms, 192 k-points, spin-polarised, 8 steps): 4.9 h on 16 vCPUs (AMD EPYC).", "r²SCAN single point with band energies, 2 runs (19 atoms, 384 k-points, spin-polarised): 2.3 min (bands at 220 k-points) and 2.4 min (bands at 219 k-points) on 16 vCPUs (AMD EPYC).", "Together these used 106 vCPU-hours."]}}